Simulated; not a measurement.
{"material": "amorphous In₈₄Zn₁₆ oxide", "family": "amorphous oxide semiconductors", "design": {"base": "In", "second": "Zn", "second_percent": 16, "third": null, "third_percent": 0, "fourth": null, "fourth_percent": 0}, "nominal_atomic_percent": {"In": 34.71, "O": 58.68, "Zn": 6.61}, "method": "The learned potential PET-MAD-S 1.6 cooled 6 melts of about 98 atoms (starting temperature 3100 to 3700 K) at 68 to 250 K/ps, with its pressure corrected to DFT's, to 45% of their starting temperature, and then to 300 K in a few ps. r²SCAN+rVV10 then relaxed each glass's atoms and volume at 0 K. Springs kept the hot anions from pairing. So fast a quench leaves more disorder than a real glass has, and the composition may really crystallise or unmix. VASP then calculated the cells in r²SCAN+rVV10 at one k-point, without spin. A cell counts as relaxed if no force is over 0.15 eV/Å. A learned potential proposes how the ions follow a strain or a field, and directions in which it slides are pinned. That can leave one cell's modulus a fifth too high. The moduli are Voigt's averages, an upper bound. Neighbours are counted within 1.32 times the cation's usual distance to its three nearest anions, and their means are over the cations. The mean bond length averages each kind of bond's median. The formation energy is from the elements' crystals and molecules, whose runs had their own cutoff and k-meshes, with no correction. The electrons' responses are plain r²SCAN's. ε∞ is from our DFT code, by perturbation theory on a 3×3×3 mesh, with the cells as VASP had relaxed them. The ions' part of κ is VASP's, with Born charges from a finite field at one k-point. The spectrum is VASP's, of independent electrons on a 3×3×3 mesh, with the empty bands raised by HSE06's shift. Tauc's line is fitted where α is 30,000 to 200,000 per cm, and no gap is given where it ends well below the cells' lowest transitions. The index is at 633 nm, from our DFT code's ε∞, with that spectrum's dispersion.", "check_against_measurements": {"summary": "Against measurements on dense films and bulk glasses of oxides and oxynitrides, this method's mean error, and its root-mean-square error in a change, were: density 1% low and 5% (45 cases); Young's modulus 18% low and 21% (29 cases); index 1% high and 3% (34 cases); dielectric constant κ 3% low and 37% (76 cases); Tauc gap 13% low and 23% (31 cases, and 1 with no value). Over amorphous materials of all sorts, they were 1% high and 2% for 50 bond lengths, and 1% high and 13% for 53 coordination numbers. No formation energy or thermal conductivity was compared. Those cases had ε∞ from VASP's finite field at one k-point, so the index and κ with our DFT code's ε∞ haven't been compared with measurements.", "properties": {"density": {"bar": "met", "least_change_taken_as_resolved": "12%"}, "Young's modulus": {"bar": "missed, with an error in a change of 21% (23% among films), against a bar of 11% and 64% for predicting no change", "least_change_taken_as_resolved": "26%"}, "refractive index": {"bar": "missed, with an error in a change of 4.1% among films, against a bar of 3.5% and 19% for predicting no change", "least_change_taken_as_resolved": "7%"}, "dielectric constant κ": {"bar": "missed, with an error in a change of 37% (45% among films), against a bar of 15% and 90% for predicting no change", "least_change_taken_as_resolved": "57%"}, "mean bond length": {"bar": "missed, with an error in a change of 2.7% among films, against a bar of 2% and 22% for predicting no change", "least_change_taken_as_resolved": "4%"}, "mean coordination number": {"bar": "missed, with an error in a change of 13% (15% among films), against a bar of 10% and 69% for predicting no change", "least_change_taken_as_resolved": "17%"}}}, "density_g_per_cm3": {"mean": 6.668, "standard_error": 0.028, "cells": 6}, "youngs_modulus_gpa": {"mean": 102.246, "standard_error": 3.016, "cells": 6}, "refractive_index": {"mean": 2.23, "standard_error": 0.012, "cells": 4}, "static_dielectric_constant": {"mean": 15.337, "standard_error": 0.111, "cells": 4}, "mean_coordination": {"mean": 5.317, "standard_error": 0.036, "cells": 6}, "mean_bond_length_angstrom": {"mean": 2.135, "standard_error": 0.003, "cells": 6}, "formation_energy_ev_per_atom": {"mean": -1.731, "standard_error": 0.007, "cells": 6}, "reuss_lower_bound_on_youngs_modulus_gpa": 92.694, "neighbours": {"In": {"O": {"number": 5.515, "median_distance_angstrom": 2.157}}, "O": {"In": {"number": 3.261, "median_distance_angstrom": 2.157}, "Zn": {"number": 0.484, "median_distance_angstrom": 1.983}}, "Zn": {"O": {"number": 4.282, "median_distance_angstrom": 1.983}}}, "notes_on_the_results": {"remarks": ["3 of the 6 melts showed Bragg peaks at first, and ended amorphous only when cooled again, faster.", "HSE06's highest filled and lowest empty levels at Γ, which may be a defect's, lie 1.88, 2.10, 1.93, 2.11 eV apart in the cells. It puts the six levels on each side of the gap 1.10 eV further apart, on average, than r²SCAN does.", "No Tauc gap is given, since the fitted line ends below the cells' lowest transitions.", "The cells' own indices are 2.234, 2.216, 2.262, 2.209, and those cells' mean density is 6.680 g/cm³.", "These cells' mean spectrum absorbs at the index's wavelength (α is about 3,000 cm⁻¹), so that figure is the real part."]}, "run_times": ["r²SCAN response to a field in our DFT code, 4 runs (97 to 99 atoms): 29 to 37 s each on one H100."]}